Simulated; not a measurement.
{"property": "capture of carriers at a defect's level", "host": "SiGe, ordered as zinc blende (the real alloy is random)", "formula": "SiGe", "space_group": "F-43m", "defect": "Sn on a site of Ge next to a vacancy of Ge", "symbol": "Sn_Ge–v_Ge", "level": "(0/-1)", "series": ["Capture at the levels of Sn_Ge–v_Ge in SiGe, ordered as zinc blende (the real alloy is random)", "Capture at the (0/-1) level of Sn_Ge in SiGe, ordered as zinc blende (the real alloy is random), alone and with a neighbouring defect", "Capture at the (0/-1) level of v_Ge in SiGe, ordered as zinc blende (the real alloy is random), alone and with a neighbouring defect"], "method": "Every value is calculated by DFT, and not measured, in our plane-wave PAW DFT code. Each is under its method's name: the screened hybrid HSE06; DD-r²SCAN, which is r²SCAN with a share of 1/ε∞ = 0.081 of unscreened exact exchange; the middle-range hybrid HISS; or plain r²SCAN, whose gap is too narrow. The cell has 216 sites, on r²SCAN's lattice, with a shifted 2×2×2 k-mesh and smooth cutoffs centred on 360 eV (HSE06 and HISS) and 390 eV (DD-r²SCAN and r²SCAN). The defect's runs and the band edges take large frozen cores for Ge. Each charge's start came from a search of many sites, shapes and spins in r²SCAN and HSE06, on an earlier build. HSE06 relaxed those starts. To find two states that a downhill path joins, one charge's structure is then given the other charge and relaxed. Each method relaxed both states at those spins, and followed each along the line through the minima, with closed shells kept unpolarised. Lower electronic states were searched for at both minima's structures, and not at the other points. The points take a looser SCF tolerance than the default, which moved a test's energy by under 0.2 meV. Where the carrier leaves its orbital on the defect, the difference of the two curves is extended as a straight line. Levels have Kumagai and Oba's correction (Phys. Rev. B 89, 195205), and count from that method's own band edges. Cross-sections follow Alkauskas, Yan and Van de Walle (Phys. Rev. B 90, 075202), on each method's anharmonic curves. All take HSE06's electron–phonon coupling with the bands within 26 meV of the edge, uncorrected for the cell's charge, and a point charge's Sommerfeld factor at HSE06's harmonic mean mass. That analysis is by our own code. There is no spin–orbit coupling, dispersion term, vibrational entropy or narrowing of the gap by vibrations.", "lab_check": {"result": "This kind missed most of the marks that were set before it was compared with measurements. Only its levels passed. The figures are HSE06's, mostly for Si, Ge and GaN, and no gate oxide or silicon nitride was checked.", "levels": "Passed in HSE06 and DD-r²SCAN, and missed in the other two. 55 of 57 were found, and missed by 0.13 eV on average (10% of the gap), and by up to 0.67. DD-r²SCAN's missed by 0.13, HISS's by 0.18 and r²SCAN's by 0.28. Differences within a host missed by 0.14 eV, which is 90% of their mean size, though those over 0.2 eV had the right sign in 93% of pairs. The only three in oxides (Ga₂O₃ and ZnO) were all about 0.4 eV too shallow (34 to 71% of their depth). HSE06's gaps of GaN and AlN are 8% too narrow, and the other hybrids' 5 to 16% too wide. Oxides' gaps may be further off.", "relaxation_energies": "Missed. 20 were too large by 0.17 eV on average (53% of the measured mean), as an offset and not a factor, and the other hybrids' were larger still. In GaN about 0.07 eV of that comes from how the measured ones are defined. Changes within a host were good to 28%, and those over 0.1 eV had the right sign in 96% of pairs. Ten phonon energies were 37% too low, largely as they leave out the ions beyond the cell.", "light": "Missed. All 16 energies were too low, by 0.45 eV on average (17%; DD-r²SCAN's missed by 12% and HISS's by 11%) and by up to 1.3 in ZnO, though changes over 0.2 eV within a host all had the right sign. Ten widths in GaN were within 11% on average, but their order was unreliable.", "cross_sections": "Missed badly. 30 of 44 got a value. The 16 that release under three times their relaxation energy were off by a median factor of 10, and by up to 10⁵. The other 14 were off by a median factor of about 6,000, and by up to 10¹⁰ or more, nearly all too low, as were all 7 at attractive centres.", "barriers": "Missed. The cross-sections' own had a value for only 11, which missed by 0.02 eV on average, or as much as their size. Of the 16 classical barriers on the curves, 8 were under 0.1 eV, and the rest were 0.12 to 2.3 eV. So a high barrier or a small cross-section here doesn't show that the real capture is slow."}, "known_error": "A random sample, of 69 levels of 25 defects, was repeated in HSE06 in a cell about twice as large, at one k-point. In gaps over 2 eV the levels moved by 0.3% of the gap on average, the relaxation energies by 1.5% of their mean and the barriers by 5% of theirs. In narrower gaps those were 1.3%, 7% and 27%, the last mostly in a few cases. Cross-sections typically moved under twofold, but at worst by over 10⁵ (in Ge). By the later, fuller set of those repeats, about one in nine distances between the minima, and one in seven Huang–Rhys factors, moved by 10% or more. Searching 26 crossings in all coordinates changed their barriers by about 20% of their mean, and lowered 5 by over 0.1 eV. In a small cell, VASP's HSE06 repeated 172 sums of the two relaxation energies to 0.3% of their mean in the wider gaps, and to 0.5% in the narrower. In one more it ended in another electronic state, and was 55% higher. A barrier that rests on an extended curve is rough. Searching 61 defects again, with three times the random moves, found a lower state at 7 of their 183 stable charges (4%).", "definitions": "Q is the mass-weighted distance along the straight line from the higher charge's minimum (x = 0) to the lower's (x = 1). A charge's relaxation energy is its energy at the other's structure above its own minimum. Its phonon energy is from the cell's curvature along Q about that minimum, and its Huang–Rhys factor counts the phonons in its relaxation. A barrier on the curves is the least classical energy at which the two states meet, with the carrier at its band's edge. Tunnelling or a crossing off the line can make a real activation energy far lower, and a repulsive centre's field adds to it. Marcus's is (released − λ)²/4λ, for the mean relaxation energy λ, where the two are within twofold. A capture is inverted if it releases more than the final charge's relaxation energy. Light's energies are vertical ones, between the level and that band's edge. They're given where they lie in the gap and both charges keep the carrier on the defect, and don't show that it glows. A width is at half height, for a Gaussian. It takes one vibration along the line for all those in the cell, and so is narrower than they would give wherever soft and stiff ones both take part. A cross-section is for direct capture by many phonons alone, into one final structure, and is the coefficient over √(3kT/m), with the density-of-states mass. It leaves out capture through excited or hydrogen-like states, other vibrations, Auger capture and light, so a real one can be far larger. The carrier is taken to be in its band, though many oxides trap holes by themselves. A host's atom between the sites, with an empty site beside it, has sometimes just swung aside by about 1 Å, with its bonds whole. A small v is a vacancy.", "notes_with_values_in_HSE06_unless_they_name_another_method": ["Some of these results are doubtful; see the notes after them."], "band_gap_eV": {"HSE06": 1.09, "DD-r²SCAN": 1.1, "HISS": 1.35, "r²SCAN": 0.77}, "level_above_valence_band_eV": {"HSE06": 0.49, "DD-r²SCAN": 0.45, "HISS": 0.62, "r²SCAN": 0.31}, "distance_between_the_minima_u½Å": {"HSE06": 3.31, "DD-r²SCAN": 2.79, "HISS": 3.35, "r²SCAN": 2.5}, "longest_move_of_an_atom_Å": {"HSE06": 0.21, "DD-r²SCAN": 0.17, "HISS": 0.22, "r²SCAN": 0.15}, "states": [{"charge": 0, "net_spin_μB": 0, "structure_in_HSE06": "One Sn lies 0.37 Å from a 4-fold site of Ge, with 4 Si at 2.56 to 2.69 Å. A 4-fold site of Ge is empty, 3.56 Å from the Sn.", "relaxation_energy_eV": {"HSE06": 0.14, "DD-r²SCAN": 0.11, "HISS": 0.16, "r²SCAN": 0.07}, "phonon_energy_meV": {"HSE06": 11, "DD-r²SCAN": 11, "HISS": 11, "r²SCAN": 11}, "Huang_Rhys_factor": {"HSE06": 13.0, "DD-r²SCAN": 9.7, "HISS": 15.0, "r²SCAN": 7.0}}, {"charge": -1, "net_spin_μB": 1, "structure_in_HSE06": "One Sn lies 0.38 Å from a 4-fold site of Ge, with 4 Si at 2.56 to 2.69 Å. A 4-fold site of Ge is empty, 3.54 Å from the Sn. Of the host's other atoms, these have drawn together: Si–Si from 3.92 to 2.65 Å.", "relaxation_energy_eV": {"HSE06": 0.18, "DD-r²SCAN": 0.14, "HISS": 0.21, "r²SCAN": 0.11}, "phonon_energy_meV": {"HSE06": 12, "DD-r²SCAN": 12, "HISS": 13, "r²SCAN": 12}, "Huang_Rhys_factor": {"HSE06": 15.0, "DD-r²SCAN": 11.0, "HISS": 16.0, "r²SCAN": 9.0}}], "electron_capture": {"reaction": "Sn_Ge–v_Ge(0) + e⁻ → Sn_Ge–v_Ge(-1)", "centre": "neutral", "energy_released_eV": {"HSE06": 0.6, "DD-r²SCAN": 0.65, "HISS": 0.73, "r²SCAN": 0.46}, "barrier_rests_on_an_extended_curve_in": "HSE06, DD-r²SCAN, HISS and r²SCAN", "barrier_on_the_curves_eV": {"HSE06": 0.27, "DD-r²SCAN": 0.42, "HISS": 0.32, "r²SCAN": "0.2 to 0.7, by where the extension begins"}, "Marcus's_barrier_eV": {"HSE06": 0.29, "DD-r²SCAN": 0.55, "HISS": 0.39, "r²SCAN": 0.37}, "emitted_light_eV": {"HSE06": 0.42, "DD-r²SCAN": 0.51, "HISS": 0.52, "r²SCAN": 0.35}, "its_width_at_0_K_eV": {"HSE06": 0.11, "DD-r²SCAN": 0.1, "HISS": 0.12, "r²SCAN": 0.09}, "absorbed_light_that_frees_the_carrier_eV": {"HSE06": 0.74, "DD-r²SCAN": 0.76, "HISS": 0.89, "r²SCAN": 0.53}, "doubts_on_the_cross_section": "In HSE06 the capture releases over three times its relaxation energy, where one vibration gives far too little, and other routes usually take over.", "direct_multiphonon_cross_section_at_300_K_cm²": {"HSE06": 3.9e-19, "DD-r²SCAN": 3.1e-21, "HISS": 5.5e-20}, "its_range_among_the_hybrids_in_decades": 2.1, "in_HSE06": {"coupling_eV_per_u½Å": 0.0033, "coupling_taken_at": "Sn_Ge–v_Ge(-1)", "Sommerfeld_factor_at_300_K": 1.0, "coefficient_at_300_K_cm³_per_s": 7.9e-12, "cross_section_cm²": {"150 K": 1.7e-21, "450 K": 4.3e-18}, "its_activation_energy_near_300_K_eV": 0.18}}, "hole_capture": {"reaction": "Sn_Ge–v_Ge(-1) + h⁺ → Sn_Ge–v_Ge(0)", "centre": "attractive", "energy_released_eV": {"HSE06": 0.49, "DD-r²SCAN": 0.45, "HISS": 0.62, "r²SCAN": 0.31}, "barrier_rests_on_an_extended_curve_in": "HSE06, DD-r²SCAN and HISS", "barrier_on_the_curves_eV": {"HSE06": "0.2 to 1.5, by where the extension begins", "DD-r²SCAN": "0.4 to 1.9, by where the extension begins", "HISS": "0.5 to 1.0, by where the extension begins", "r²SCAN": "not found, as the level stops moving"}, "Marcus's_barrier_eV": {"HSE06": 0.17, "DD-r²SCAN": 0.21, "HISS": 0.26, "r²SCAN": 0.13}, "emitted_light_eV": {"HSE06": 0.35, "DD-r²SCAN": 0.34, "HISS": 0.46, "r²SCAN": 0.24}, "its_width_at_0_K_eV": {"HSE06": 0.08, "DD-r²SCAN": 0.07, "HISS": 0.09, "r²SCAN": 0.05}, "absorbed_light_that_frees_the_carrier_eV": {"HSE06": 0.67, "DD-r²SCAN": 0.59, "HISS": 0.83, "r²SCAN": 0.42}, "no_cross_section": "The curves give none."}, "agreement_between_methods": {"the_level_lies": {"in the gap's lower half": "HSE06, DD-r²SCAN, HISS and r²SCAN"}, "the_electron's_capture_is": {"inverted": "HSE06, DD-r²SCAN, HISS and r²SCAN"}, "the_hole's_capture_is": {"inverted": "HSE06, DD-r²SCAN, HISS and r²SCAN"}, "range_of_λ_among_the_hybrids_as_percent_of_its_mean": 39}, "atoms_in_HSE06": {"orbital_that_takes_the_carrier": "By Löwdin's projections at x = 0.5 and one k-point, which can make like atoms differ, it has 25% on Si4 (mostly p), 19% on Si3 (mostly p) and 5% on Ge1 (mostly p), and 16% on the half of the atoms that is furthest from the defect.", "bonds_and_near_distances_that_change_most_Å_from_0_to_-1": ["Si4–Si3 2.990 → 3.319", "Si3–Si1 3.521 → 3.420", "Si4–Si1 3.521 → 3.421", "Si4–Ge2 2.561 → 2.468", "Si3–Ge1 2.561 → 2.468", "Si2–Si1 2.736 → 2.645", "Si9–Ge2 2.482 → 2.428", "Si8–Ge1 2.482 → 2.428", "Si8–Ge3 2.447 → 2.417"], "shortest_distances_between_a_vacancy's_neighbours_Å": ["Si–Si 2.74 → 2.65 (3.92 in the perfect crystal)", "Si–Si 2.99 → 3.32 (3.92 in the perfect crystal)", "Si–Si 3.52 → 3.42 (3.92 in the perfect crystal)", "Si–Si 3.52 → 3.42 (3.92 in the perfect crystal)", "Si–Si 3.58 → 3.49 (3.92 in the perfect crystal)", "Si–Si 3.58 → 3.49 (3.92 in the perfect crystal)"], "columns": "atom | place at x = 0, in Å from the defect's middle | move to x = 1, in Å | moments at x = 0 and 1, in μB", "nearest_atoms": ["Sn1 | -0.03 1.26 -1.26 | 0.02 -0.01 0.01 | 0.00 0.00", "Si1 | -1.45 -0.36 0.36 | 0.07 -0.03 0.03 | 0.00 0.03", "Si2 | -1.43 -2.29 2.29 | 0.05 0.03 -0.03 | 0.00 0.02", "Si3 | 1.47 -2.31 0.20 | -0.13 -0.12 -0.12 | 0.00 0.21", "Si4 | 1.47 -0.20 2.31 | -0.13 0.12 0.12 | 0.00 0.21", "Si5 | 1.48 0.04 -2.91 | 0.01 -0.02 0.00 | 0.00 0.00", "Si6 | 1.48 2.91 -0.04 | 0.01 0.00 0.02 | 0.00 0.00", "Si7 | -1.41 2.85 -2.85 | 0.01 -0.01 0.01 | 0.00 0.00", "Ge1 | 0.08 -3.83 -1.32 | 0.01 -0.10 -0.10 | 0.00 0.06", "Ge2 | 0.08 1.32 3.83 | 0.01 0.10 0.10 | 0.00 0.06", "Si8 | 1.41 -5.32 -2.80 | 0.00 -0.06 -0.06 | 0.00 0.03", "Si9 | 1.41 2.80 5.32 | 0.00 0.06 0.06 | 0.00 0.03", "Ge3 | 0.04 -6.75 -4.23 | 0.00 -0.04 -0.04 | 0.00 0.01"]}, "curves_in_HSE06": {"columns": "x | Q in u½Å | the cell's energy in eV above its own minimum, of Sn_Ge–v_Ge(0) | of Sn_Ge–v_Ge(-1). Brackets mark a point that the curve leaves out, as one charge's electrons are changing their state there or before it, and a dash one that wasn't obtained.", "points": ["-2.85 | -9.45 | 2.703 | –", "-2.32 | -7.70 | 1.484 | –", "-1.71 | -5.67 | 0.671 | –", "-0.95 | -3.15 | 0.174 | (0.575)", "0.00 | 0.00 | 0.000 | 0.181", "0.25 | 0.83 | 0.010 | 0.102", "0.50 | 1.66 | 0.038 | 0.046", "0.75 | 2.48 | 0.082 | 0.011", "1.00 | 3.31 | 0.142 | 0.000", "1.87 | 6.21 | (0.451) | 0.144", "2.78 | 9.21 | (0.936) | 0.588", "3.85 | 12.75 | – | 1.544", "4.57 | 15.13 | – | 2.623"]}, "host_crystal": {"primitive_cell_Å": ["2.7734 -2.7734 0.0000", "-2.7734 0.0000 -2.7734", "2.7734 2.7734 0.0000"], "supercell_matrix": [[3, 6, 3], [3, 0, 3], [3, 0, -3]], "nearest_image_Å": 16.6, "means_over_directions_in_HSE06": {"optical_permittivity": 12.37, "static_permittivity": 12.4}, "masses_of_one_band_and_valley_in_HSE06": {"electron": {"density_of_states": 0.33, "harmonic_mean": 0.26}, "hole": {"density_of_states": 0.46, "harmonic_mean": 0.16}}}, "notes_on_the_results": {"notes_with_values_in_HSE06_unless_they_name_another_method": ["The search for starts, in HSE06 or r²SCAN, met a state well under its own lowest Sn_Ge–v_Ge(0), at this charge or another, in which the host had rearranged further or another defect had formed. That state wasn't taken as a start.", "At the other charge's structure Sn_Ge–v_Ge(0) has a lower electronic state than the one whose values are given: by 0.09 eV in HISS (net spin 0 μB).", "The search for starts, in HSE06 or r²SCAN, met a state well under its own lowest Sn_Ge–v_Ge(-1), at this charge or another, in which the host had rearranged further or another defect had formed. That state wasn't taken as a start.", "In HSE06 the range of the hole's barrier includes an extension from a point at which two orbitals seem to mix, which tends to be too high.", "In r²SCAN the level stops moving along the line before it reaches the valence band. An excited state, which an extended curve may follow, or other motions could still take it there, so this doesn't show that holes are captured slowly.", "In r²SCAN the range of the electron's barrier includes an extension from a point at which two orbitals seem to mix, which tends to be too high."]}, "run_times": ["HSE06 relaxation and search for lower electronic states in our DFT code, 3 runs (215 atoms): 36 to 48 s each on one H100.", "HSE06 in our DFT code: both charges' relaxations, the points of both curves, and the searches for lower electronic states (215 atoms): 400 s on one H100.", "HSE06 relaxation of the perfect supercell, and band edges in the primitive cell, in our DFT code (216 atoms): 20 s on one H200.", "HSE06 electron–phonon couplings with the band edges in our DFT code (215 atoms): 291 s on one H100.", "DD-r²SCAN in our DFT code: both charges' relaxations, the points of both curves, and the searches for lower electronic states (215 atoms): 597 s on one H100.", "DD-r²SCAN relaxation of the perfect supercell, and band edges in the primitive cell, in our DFT code (216 atoms): 28 s on one H200.", "HISS in our DFT code: both charges' relaxations, the points of both curves, and the searches for lower electronic states (215 atoms): 406 s on one H100.", "HISS relaxation of the perfect supercell, and band edges in the primitive cell, in our DFT code (216 atoms): 24 s on one H200.", "r²SCAN in our DFT code: both charges' relaxations, the points of both curves, and the searches for lower electronic states (215 atoms): 2,955 s on 32 vCPUs (Intel Xeon 6975P-C).", "r²SCAN relaxation of the perfect supercell, and band edges in the primitive cell, in our DFT code (216 atoms): 45 s on 32 vCPUs (AMD EPYC)."]}